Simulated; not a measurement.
{"series": "On bare bixbyite Y₂O₃(111), one Y atom takes one dmae after another", "what_changes": "their number", "about": "These values are gathered from the members' own records, and the series may have further members that aren't given here. A pair of members is compared in the methods that have both. The methods disagree on it if two put it in opposite orders, each by more than any stated margin, and it's otherwise too close to tell if one is within that margin. Signs are counted likewise. A percentage is null where the mean size is within the margin. Agreement between methods doesn't show that they're right.", "quantities": [{"quantity": "the energy to take up the last ligand from its acid, in eV", "methods_and_checks": ["A model of a step in thermal atomic layer etching. Materials and reagents are varied systematically, so this pair needn't be a known or workable etch. Each value is the energy of its equation's right side less the left, so a large positive one is a very unfavourable step. What isn't in square brackets is a gas. Each gas is the one written molecule, though some would condense or form dimers, as those of Al and Ga do strongly. Plane-wave PAW DFT, with no zero-point terms. Learned potentials proposed the structures, r²SCAN+rVV10 converged them, and any other method is a single point on those. RPBE has no dispersion term, so can put a state that dispersion binds, as it does a large adsorbed molecule, far too high. This sort missed our check against whether acetylacetone etches oxide powders continuously, a little or not at all, which tests only an order. Over 9 cases, the energy of an atom's whole removal from one flat face in r²SCAN+rVV10 put 7 of 20 like pairs (35%) in the measured order, where the mark was 75% and chance gives 50%. So these energies alone don't tell which oxides an acid etches. No other acid was tested. Split afterwards, 4 of 6 pairs of one valence were right, but only 3 of the other 14. The likely reason is that these energies lack the entropy of the gas that is used up, and so favour a metal that takes more ligands. With two or more ligands on the atom, one search alone can miss a far lower form. "], "members": [{"member": "1", "note": "[surface] + Hdmae → [Y with 1 dmae, 1 H]. With 1 dmae, 1 of the surface's own O has changed site. That state's energy includes this, on which the methods can differ much. dmae is 2-dimethylaminoethoxide.", "r²SCAN+rVV10": -3.03, "HSE06-D3(BJ)": -3.0, "rev-vdW-DF2": -2.74, "RPBE": -1.54, "ωB97M-V": -3.19}, {"member": "2", "note": "[Y with 1 dmae, 1 H] + Hdmae → [Y with 2 dmae, 2 H]. With 1 dmae, 1 of the surface's own O has changed site. That state's energy includes this, on which the methods can differ much. With 2 dmae, 2 of the surface's own O have changed site. That state's energy includes this, on which the methods can differ much. dmae is 2-dimethylaminoethoxide. By a learned potential, the surface with 2 dmae on its Y atom and 2 H on its O atoms is metastable by about 1.0 eV.", "r²SCAN+rVV10": -2.14, "HSE06-D3(BJ)": -2.16, "rev-vdW-DF2": -1.89, "RPBE": -0.69, "ωB97M-V": -2.2}, {"member": "3", "note": "[Y with 2 dmae, 2 H] + Hdmae → [Y with 3 dmae, 3 H]. With 2 dmae, 2 of the surface's own O have changed site. That state's energy includes this, on which the methods can differ much. With 3 dmae, 3 of the surface's own O have changed site. That state's energy includes this, on which the methods can differ much. dmae is 2-dimethylaminoethoxide. By a learned potential, the surface with 2 dmae on its Y atom and 2 H on its O atoms is metastable by about 1.0 eV.", "r²SCAN+rVV10": -2.01, "HSE06-D3(BJ)": -1.94, "rev-vdW-DF2": -1.69, "RPBE": -0.2, "ωB97M-V": -2.14}], "agreement": {"margin": 0.03, "all methods but RPBE": {"on_each_member's_sign": {"agree": 3, "disagree": 0}, "on_each_pair's_order": {"agree": 3, "disagree": 0}}, "all methods": {"on_each_member's_sign": {"agree": 3, "disagree": 0}, "on_each_pair's_order": {"agree": 3, "disagree": 0}}, "HSE06-D3(BJ) against r²SCAN+rVV10": {"on_each_member's_sign": {"agree": 3, "disagree": 0}, "on_each_pair's_order": {"agree": 3, "disagree": 0}, "mean_difference": 0.0267, "mean_absolute_difference_as_percent_of_the_mean_size": 1.7, "mean_absolute_difference_in_changes_between_members_as_percent_of_their_mean_size": 8.8}, "rev-vdW-DF2 against r²SCAN+rVV10": {"on_each_member's_sign": {"agree": 3, "disagree": 0}, "on_each_pair's_order": {"agree": 3, "disagree": 0}, "mean_difference": 0.287, "mean_absolute_difference_as_percent_of_the_mean_size": 12.0, "mean_absolute_difference_in_changes_between_members_as_percent_of_their_mean_size": 6.9}, "ωB97M-V against r²SCAN+rVV10": {"on_each_member's_sign": {"agree": 3, "disagree": 0}, "on_each_pair's_order": {"agree": 3, "disagree": 0}, "mean_difference": -0.117, "mean_absolute_difference_as_percent_of_the_mean_size": 4.9, "mean_absolute_difference_in_changes_between_members_as_percent_of_their_mean_size": 9.8}, "RPBE against r²SCAN+rVV10": {"on_each_member's_sign": {"agree": 3, "disagree": 0}, "on_each_pair's_order": {"agree": 3, "disagree": 0}, "mean_difference": 1.58, "mean_absolute_difference_as_percent_of_the_mean_size": 66.2, "mean_absolute_difference_in_changes_between_members_as_percent_of_their_mean_size": 35.3}}}]}